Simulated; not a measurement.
{"formula": "As2Te3", "space_group": "C2/m", "property": "the elastic constants, and the bulk, shear and Young's moduli", "method": {"name": "small strains, starting from the crystal as relaxed in LAK", "program": "VASP 6.6.1", "run_in": "LAK", "as_run": ["VASP strained the relaxed crystal, in LAK."], "by_quantity": ["bulk modulus: LAK, Hill's mean"], "in_general": "The cell is strained slightly along each independent direction, its atoms are relaxed, and the elastic constants are read from the stresses, in the ground state's own method and magnetic order. The moduli are Hill's means for a dense polycrystal at 0 K. They say how a perfect crystal gives at first, and nothing of when it yields or breaks. Our DFT code, VASP or ABINIT gives the forces and stresses, and our own scripts fit the constants to them. Outside our DFT code they also relax the atoms, and they correct VASP's stress for its cutoff.", "caveats": ["The moduli of chains, molecules or separate atoms can depend strongly on how dispersion forces are treated. In our tests on seven such crystals, rVV10 multiplied r²SCAN's bulk modulus by 1.0 to 2.1, most in a noble gas and least in those with hydrogen bonds."]}, "notes": ["VASP strained the relaxed crystal, in LAK.", "The moduli of chains, molecules or separate atoms can depend strongly on how dispersion forces are treated. In our tests on seven such crystals, rVV10 multiplied r²SCAN's bulk modulus by 1.0 to 2.1, most in a noble gas and least in those with hydrogen bonds."], "caution": "Some of these results are doubtful; see the notes after them.", "structure": {"cell": {"a": 15.467, "b": 4.08, "c": 10.736, "beta": 92.94}, "sites": [["As", "4i", 0.113, 0, 0.4149], ["As", "4i", 0.2914, 0, 0.8628], ["Te", "4i", 0.136, 0, 0.9715], ["Te", "4i", 0.2681, 0, 0.3226], ["Te", "4i", 0.4648, 0, 0.7177]], "relaxed_in": "LAK", "starting_structure": "a measured one from the Crystallography Open Database"}, "values": {"bulk_modulus_in_GPa": 18, "shear_modulus_in_GPa": 10, "Young's_modulus_in_GPa": 25}, "notes_on_the_results": {"notes": ["Elastic constants in GPa (atoms relaxed under strains of about 1%, x along a and y in the plane of a and b): C₁₁ = 24.7, C₁₂ = 7.8, C₁₃ = 8.6, C₂₂ = 73.2, C₂₃ = 14.4, C₃₃ = 26.5, C₄₄ = 14.4, C₅₅ = 8.1, C₆₆ = 4.5, C₁₅ = −2.0, C₂₅ = 2.6, C₃₅ = −4.1, C₄₆ = 1.5.", "A polycrystal, by Hill's mean: bulk modulus 18.2 GPa, shear modulus 9.8 GPa, Young's modulus 24.9 GPa, Poisson's ratio 0.27. The crystal is so anisotropic that the mean is only a rough guide, since Reuss's and Voigt's bounds put the shear modulus between 8.0 and 11.6 GPa."]}, "run_times": {"this_calculation": ["The learned potential PET-OMat, finite-difference Hessian to precondition DFT's relaxation, 9 runs (10 atoms): 7 to 14 s each on 4 vCPUs, summing to 1.7 min.", "VASP, LAK relaxation in a fixed cell for the elastic constants, 9 runs (10 atoms, 1,176 k-points): from 26 min (4 steps) to 3.0 h (10 steps) on 32 vCPUs, summing to 11 h.", "VASP, LAK single point for the elastic constants (10 atoms, 1,176 k-points): 6.9 min on 32 vCPUs (Intel Xeon).", "Together these used 362 vCPU-hours."]}}